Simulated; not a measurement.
{"formula": "MgHg2Se2S", "space_group": "Cmc2_1", "property": "large polarons", "method": {"name": "r²SCAN+rVV10, by Fröhlich's model and Feynman's solution of it, from the band masses, the Born charges and the vibrations at Γ, with the response to a field in r²SCAN", "program": "dft", "known_error": "In our tests on six simple semiconductors and halides, the electrons' coupling lay within 20% of the value that follows from measurements in five (listed by Devreese, arXiv:cond-mat/0004497) and was half of it in CuCl (whose measured phonon we took from memory), and holes, edges of d or f bands and compounds of Pb, Bi or Po weren't tested."}, "notes": ["Spin–orbit coupling is left out. Where an edge is made of the levels of Hg or Se, other than s levels, it can change that carrier's mass severalfold, and the other values change with the mass.", "Masses are in electron masses, at the polar phonons' energy from each band edge, and α is the Fröhlich coupling. The model leaves out short-range forces, which can trap a carrier whatever its α.", "The remaining notes are on the crystal's structure and ground state.", "Without spin–orbit coupling, a narrow gap in r²SCAN+rVV10 of a compound of Sb, Te, Hg or Tl can be too wide as well as too narrow."], "caution": "Some of these results are doubtful; see the notes after them.", "structure": {"cell": {"a": 12.689, "b": 7.304, "c": 6.915}, "sites": [["Mg", "4a", 0, 0.1529, 0], ["Hg", "8b", 0.1619, 0.3232, 0.4789], ["Se", "8b", 0.1591, 0.3288, 0.8652], ["S", "4a", 0, 0.1498, 0.3524]], "relaxed_in": "r²SCAN+rVV10", "starting_structure": "a calculated one from the Alexandria database"}, "values": {"electron_frohlich_coupling": 0.573, "electron_polaron_binding_meV": 12, "electron_polaron_mass_m_e": 0.11, "hole_frohlich_coupling": 1.37, "hole_polaron_binding_meV": 28, "hole_polaron_mass_m_e": 0.71, "mean_longitudinal_polar_phonon_meV": 21}, "ground_state": {"method": "r²SCAN+rVV10", "program": "dft", "energy_above_hull_meV_per_atom": 85, "magnetic_order": "none"}, "notes_on_the_results": {"notes": ["ε∞ is 7.25 and ε₀ is 14.1, and 1/ε∞ − 1/ε₀, as a mean over directions, is 0.0670. The longitudinal polar modes that screen most lie between 7 and 44 meV. One mean stands for them only roughly.", "Electrons, at Γ: the conductivity mass is 0.10, and α uses ⟨√m⟩² = 0.10. Summed over the polar modes, α is 0.57, and with a mean phonon of 21 meV the length √(ħ/2mω) is 43.1 Å. The polaron is bound by 11.9 meV, and its mass is 0.11.", "Holes, at Γ: the conductivity mass is 0.49, and α uses ⟨√m⟩² = 0.55. Summed over the polar modes, α is 1.37, and with a mean phonon of 20 meV the length √(ħ/2mω) is 18.5 Å. The polaron is bound by 28.3 meV, and its mass is 0.71. With the band's anisotropy, the coupling adds to the polaron's mass, to first order, as α = 2.03 would in a round band. By direction and band, the masses run from about 0.092 to 1.6 or more, so one mass stands for them only roughly. The band is no ellipsoid, and by a rough estimate its warping could change the polaron's mass by a tenth to a fifth.", "Each band within 0.12 eV of an edge is calculated out to 0.4 Å⁻¹ from it, and interpolated smoothly between the calculated directions. The conductivity mass is from the carriers' mean squared speed in those bands, by Boltzmann's weights. Their kT is set to two fifths of the phonons' energy, so that a parabolic band's current would be carried at that energy.", "For the coupling and the range of masses, a band is taken as a parabola in each direction, which understates α and the polaron's mass where it flattens further out. Where it doesn't reach the phonons' energy, the parabola is fitted where it comes nearest to that, and is rough. In the coupling, a split-off band counts by its Boltzmann factor at 300 K, or is left out if it's over 0.04 eV away and flat in some direction. A polaron's mass is the conductivity mass times the factor that Feynman's whole solution gives for the ellipsoid that best fits its band.", "With so narrow a calculated gap, ε∞ and a light band's mass can be far off, and the polarons' values with them."]}, "run_times": {"this_property": ["r²SCAN+rVV10 finite-difference Γ-point phonons with their ground state (12 atoms, 120 k-points): 11 s on one H100 GPU.", "r²SCAN DFPT permittivity and Born charges with their ground state (12 atoms, 120 k-points, further k-points of its own for the field's response): 6 s on one H100 GPU.", "r²SCAN+rVV10 single point with band energies (12 atoms, 72 k-points, bands at 56 k-points): 21 s on 16 vCPUs (AMD EPYC).", "Together these used 5.6 vCPU-minutes and 18 s of an H100."]}}